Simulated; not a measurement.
{"formula": "Hf2TiCo2Pd2As4", "space_group": "Pm", "property": "band gap", "method": {"name": "HSE06, without phonons or spin–orbit coupling", "program": "dft", "known_error": "In our tests HSE06 closed several narrow gaps, of up to 0.3 eV, and an optical one of 0.75 eV. A zero can also be false where the real crystal has a lower symmetry."}, "notes": ["The run keeps the crystal's symmetry, so it could miss a gap that needs orbitals or charges to order.", "The remaining notes are on the crystal's structure and ground state.", "r²SCAN puts the magnetic metals Cr, Fe and Co too low in energy beside many of their compounds, so one that has been made can seem unstable, most of all where that element is among its competing phases.", "r²SCAN can give a metal moments that are too large, or that the real one lacks, and can choose the wrong order."], "structure": {"cell": {"a": 6.378, "b": 3.844, "c": 7.312, "beta": 91.76}, "sites": [["Hf", "1a", 0, 0, 0], ["Hf", "1b", 0.065, 0.5, 0.6101], ["Ti", "1a", 0.5109, 0, 0.1316], ["Co", "1a", 0.9058, 0, 0.3597], ["Co", "1b", 0.1601, 0.5, 0.2494], ["Pd", "1a", 0.3852, 0, 0.7387], ["Pd", "1b", 0.6932, 0.5, 0.8731], ["As", "1a", 0.2799, 0, 0.4083], ["As", "1a", 0.7741, 0, 0.6572], ["As", "1b", 0.2936, 0.5, 0.9535], ["As", "1b", 0.7803, 0.5, 0.2231]], "relaxed_in": "r²SCAN", "starting_structure": "a calculated one from the Open Quantum Materials Database"}, "values": {"band_gap_eV": 0.0, "sizes_of_the_largest_moments_within_atomic_spheres_μB": {"Co": 1.37, "Ti": 0.41, "Hf": 0.12}}, "ground_state": {"method": "r²SCAN", "program": "dft", "energy_above_hull_meV_per_atom": 64, "band_gap_eV": 0.0, "band_gap_with_spin_orbit_eV": 0.0, "magnetic_order": "ferromagnetic"}, "notes_on_the_results": {"notes": ["Neither spin has a gap at the Fermi level in HSE06.", "HSE06's run for the gap ends with other moments than the ground state's: the net moment per formula unit goes from 1.40 to 1.80 μB, the moment on one Ti goes from 0.06 to 0.41 μB and some moments are opposed to the others."]}, "run_times": {"this_property": ["HSE06 single point with band energies (11 atoms, 105 k-points, bands at 16 k-points, spin-polarised): 6.8 min on 16 vCPUs (Intel Xeon).", "HSE06 single point (11 atoms, 105 k-points, spin-polarised): 3.5 min on 16 vCPUs (Intel Xeon).", "Together these used 2.7 vCPU-hours."]}}